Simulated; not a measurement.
{"formula": "C18H12Lu2O14", "space_group": "P-1", "property": "doping limits", "method": {"name": "r²SCAN+rVV10 supercells of the charged native defects, at one k-point, corrected for their size, and set against HSE06's band edges", "program": "VASP 6.6.1, with our DFT code for the band edges and the permittivity, and pydefect 0.10.1 for the correction", "known_error": "Where two crystals' limits differed by 0.75 eV or more, the one with the lower value had reached the higher measured carrier density in 26 of 26 p-type pairs, mostly against three oxides, and 36 of 47 n-type ones, and in wide gaps the limits can be too hopeful by 0.7 eV or more."}, "notes": ["A limit is the Fermi level at which the first of these native defects costs nothing, and says nothing of whether a dopant dissolves or is shallow.", "The remaining notes are on the crystal's structure and ground state.", "The gap in r²SCAN+rVV10 is typically 20 to 30% too narrow, by our tests."], "caution": "Some of these results are doubtful; see the notes after them.", "values": {"host_band_gap_eV": 4.33, "p_type_limit_above_valence_band_eV": null, "n_type_limit_below_conduction_band_eV": 0.25, "growth_for_these_limits": "the only one that competing phases leave", "are_only_lower_bounds": true}, "structure": {"cell": {"a": 6.957, "b": 7.426, "c": 10.077, "alpha": 74.88, "beta": 71.67, "gamma": 87.99}, "sites": [["Lu", "2i", 0.1886, 0.2836, 0.4863], ["H", "2i", 0.228, 0.4101, 0.1489], ["H", "2i", 0.182, 0.8046, 0.0889], ["H", "2i", 0.3398, 0.3887, 0.8959], ["H", "2i", 0.276, 0.6606, 0.332], ["H", "2i", 0.4314, 0.8085, 0.8497], ["H", "2i", 0.4937, 0.5859, 0.333], ["C", "2i", 0.0639, 0.4905, 0.8565], ["C", "2i", 0.126, 0.4659, 0.7077], ["C", "2i", 0.1281, 0.4477, 0.0839], ["C", "2i", 0.1913, 0.4373, 0.9415], ["C", "2i", 0.212, 0.9886, 0.2794], ["C", "2i", 0.3222, 0.8888, 0.0496], ["C", "2i", 0.3602, 0.997, 0.1339], ["C", "2i", 0.4176, 0.9285, 0.5575], ["C", "2i", 0.4613, 0.8909, 0.9161], ["O", "2i", 0.0317, 0.5374, 0.6193], ["O", "2i", 0.1117, 0.8344, 0.3485], ["O", "2i", 0.198, 0.1291, 0.3273], ["O", "2i", 0.2471, 0.9887, 0.6062], ["O", "2i", 0.2672, 0.357, 0.6723], ["O", "2i", 0.3583, 0.5502, 0.3346], ["O", "2i", 0.4707, 0.7638, 0.5921]], "relaxed_in": "r²SCAN+rVV10", "starting_structure": "a measured one from the Crystallography Open Database"}, "ground_state": {"method": "r²SCAN+rVV10", "program": "our DFT code", "energy_above_hull_meV_per_atom": 130, "magnetic_order": "none"}, "notes_on_the_results": {"notes": ["The limits are from vacancies of Lu, H, C and O; the vacancies of whole C₈H₄O₄, H₂O and C₂O₄ groups; interstitial Lu, H, C and O; the antisites Lu on H, Lu on C, Lu on O, H on Lu, H on C, H on O, C on Lu, C on H, C on O, O on Lu, O on H and O on C. Of the sites of H, C and O, only three each were calculated. Net charges are in brackets, with any spin. The elements' usual charges are no guide here, so each is taken with its electrons paired at growing charges of both signs, up to one that is too great for it, and beyond 4 only as far as its ions' full charges lead. One that involves only Lu keeps its usual charge, though. Unpaired electrons are tried where one of those states has a level for them. A listed state needn't be the defect's stable one anywhere in the gap, and at a high charge may include carriers that the host traps beside it. A defect that rebuilds its bonds in a way that wasn't calculated may cost less, which would make a limit too hopeful. No group was calculated as an interstitial. The supercell has 92 atoms, and its images lie 10.0 Å apart. There, at one mean-value k-point, away from Γ, VASP relaxed 406 defect structures with PBEsol, and then, with r²SCAN+rVV10, each defect's best at each charge that it held. A relaxation stops, often at its first step in the second functional, once it is predicted to gain under 4 meV more in the first or 8 meV in the second, and that gain is counted. One that runs out of steps may have up to 50 meV left. The size correction (after Kumagai and Oba) uses a static permittivity of 4.1 to 5.9 by axis.", "Aligned by the mean electrostatic potential, HSE06's valence-band top lies 0.66 eV below r²SCAN+rVV10's, and its conduction-band bottom 0.38 eV above r²SCAN+rVV10's, whose gap is 3.29 eV with the supercell's settings. The chemical potentials are bounded by the crystal's competing phases, calculated in our DFT code with r²SCAN+rVV10 at 0 K, and by H₂ and O₂ at 1000 K and 1 bar, with free energies from CODATA and the NIST-JANAF tables. Any lower form of its own formula is ignored. These energies put the crystal 130 meV per atom above its competing phases of other formulas, so it is taken as level with them, which narrows the chemical potentials' range or fixes them. No growth is in equilibrium with so unstable a crystal. Its own atoms' chemical potentials are on average 0.13 eV higher than those that are used, and one element's may be many times that, which could shift a limit either way.", "p-type limit: not settled, since the atoms didn't settle around the C₈H₄O₄ vacancy (2+) and the whole cell rearranged around one form of interstitial H (3+) and one form of O on H (3+), which might pin first. The structures that did settle put it at 1.68 eV or more, counted from the valence-band top into the gap. With the Fermi level at that value, interstitial H (+) costs nothing. This is with chemical potentials, counted from the elements at 0 K, of −7.55 eV for Lu, −0.56 eV for H, 0.00 eV for C and −2.08 eV for O, in equilibrium with elemental C, solid CO₂ from the Materials Project, solid H₂O from the Materials Project and solid Lu(CO₃)(OH) (structure by analogy). By these energies the crystal can't form from H₂ and O₂ at 1000 K and 1 bar (−0.71 eV for H and −1.10 eV for O).", "In that growth, with the Fermi level at the valence-band top, the formation energies, in the order in which the donors would pin it, are −1.68 eV for interstitial H (+), −1.73 eV for the C₂O₄ vacancy (2+), −1.72 eV for O on H (2+, spin 1/2), −2.45 eV for interstitial H (3+), −0.80 eV for H on C (+), −1.56 eV for the O vacancy (2+), −2.09 eV for H on O (3+), −2.00 eV for O on C (3+, spin 1/2), −2.49 eV for the O vacancy (4+), −1.10 eV for O on C (2+), −0.55 eV for H on O (+), −1.24 eV for O on H (3+), −1.60 eV for O on C (4+), −0.37 eV for the H vacancy (+), −0.72 eV for interstitial H (2+, spin 1/2), −0.67 eV for interstitial O (2+), −0.57 eV for H on O (2+, spin 1/2), −0.45 eV for Lu on H (2+), −0.41 eV for the H vacancy (2+, spin 1/2), −0.03 eV for O on C (+, spin 1/2), −0.05 eV for C on H (3+), 0.61 eV for Lu on C (3+), 0.74 eV for H on C (3+, spin 1), 0.79 eV for the H vacancy (3+), 0.89 eV for interstitial Lu (3+), 1.06 eV for the C vacancy (2+), 2.16 eV for Lu on C (4+, spin 1/2), 1.24 eV for C on H (2+, spin 1/2), 0.64 eV for C on O (+, spin 1/2), 0.76 eV for the C vacancy (+, spin 1/2), 0.81 eV for the C₂O₄ vacancy (+, spin 1/2), 1.93 eV for interstitial Lu (2+, spin 1/2), 1.09 eV for C on H (+), 1.11 eV for the O vacancy (+, spin 1/2), 1.27 eV for O on H (+), 2.76 eV for Lu on C (2+, spin 1/2), 4.24 eV for interstitial C (3+, spin 1/2), 3.02 eV for Lu on O (2+, spin 1/2), 3.46 eV for C on Lu (2+, spin 1/2), 3.51 eV for C on O (2+), 7.25 eV for interstitial C (4+), 1.95 eV for Lu on H (+, spin 1/2), 2.13 eV for interstitial C (+, spin 1/2), 2.24 eV for Lu on C (+), 3.03 eV for C on Lu (+) and 5.77 eV for Lu on O (+). Where a defect costs more at a greater charge, by these energies it never takes that charge with the Fermi level in the gap. For a lower form of the H vacancy (3+), the C vacancy (4+), the O vacancy (3+), the C₈H₄O₄ vacancy (4+), the C₈H₄O₄ vacancy (6+), the C₂O₄ vacancy (4+), interstitial C (2+), a lower form of interstitial C (4+), interstitial O (4+), Lu on H (4+), a lower form of Lu on C (3+), Lu on C (5+), Lu on C (7+), Lu on O (3+), Lu on O (4+), H on Lu (2+), H on Lu (4+), a lower form of H on C (3+, spin 1), H on C (5+), a lower form of H on O (3+), C on Lu (3+), a lower form of C on H (+), a lower form of C on O (2+), C on O (4+) and a lower form of O on C (4+) there is only a rough estimate from PBEsol, by which each would pin the Fermi level later. Interstitial H (+) has 1 O at 1.02 Å.", "n-type limit: 0.25 eV, counted from the conduction-band bottom into the gap. With the Fermi level there, O on H (−) costs nothing. This is in the same growth.", "In that growth, with the Fermi level at the conduction-band bottom, the formation energies, in the order in which the acceptors would pin it, are −0.25 eV for O on H (−), −0.10 eV for H on C (−), 0.31 eV for H on Lu (2−), 0.19 eV for the H vacancy (−), 0.64 eV for the C vacancy (2−), 0.39 eV for interstitial H (−), 1.47 eV for the Lu vacancy (3−), 3.16 eV for the C vacancy (4−, spin 1), 1.67 eV for interstitial O (2−), 1.91 eV for the Lu vacancy (2−, spin 1/2), 1.08 eV for the H₂O vacancy (−, spin 1/2), 3.33 eV for interstitial C (2−), 5.21 eV for O on Lu (3−), 2.03 eV for the C vacancy (−, spin 1/2), 4.17 eV for the O vacancy (2−), 8.36 eV for Lu on H (4−, spin 1), 6.77 eV for C on Lu (3−), 2.29 eV for H on O (−), 6.89 eV for Lu on H (3−, spin 3/2), 2.31 eV for O on C (−, spin 1/2), 2.33 eV for interstitial O (−, spin 1/2), 4.83 eV for C on O (2−), 5.34 eV for C on Lu (2−, spin 1/2), 2.74 eV for H on Lu (−, spin 1/2), 5.71 eV for O on Lu (2−, spin 1/2), 9.11 eV for Lu on C (3−), 3.09 eV for the O vacancy (−, spin 1/2), 3.33 eV for interstitial C (−, spin 1/2), 7.44 eV for Lu on C (2−, spin 1/2), 3.74 eV for C on H (−), 7.55 eV for Lu on H (2−), 4.03 eV for C on O (−, spin 1/2), 4.99 eV for C on Lu (−), 6.61 eV for Lu on H (−, spin 1/2), 6.76 eV for Lu on C (−), 7.65 eV for O on Lu (−) and 9.28 eV for Lu on O (−). Where a defect costs more at a greater charge, by these energies it never takes that charge with the Fermi level in the gap. For H on C (3−) there is only a rough estimate from PBEsol, by which it would pin the Fermi level later. O on H (−) has 1 C at 1.28 Å, where H had 1 C at 1.08 Å, and lies 0.4 Å off the site.", "HSE06 often falls short in a gap this wide. DD-RSH-CAM, a hybrid whose exact exchange follows the crystal's screening in r²SCAN, puts the band edges 5.9 eV apart, by our DFT code and without spin–orbit coupling. In oxides that is often 0.5 eV or more too wide. With its edges in place of HSE06's, the same defects would give an n-type limit of 1.00 eV. In our tests on four oxides and nitrides, published n-type limits lay within about 0.2 eV of DD-RSH-CAM's, and three p-type ones between the two hybrids'.", "The C₈H₄O₄ vacancy (8+), the H₂O vacancy (2+), the H₂O vacancy (+), the C₂O₄ vacancy (6+), interstitial O (3+), O on Lu (+) and O on H (4+) are left out, since each doesn't hold that charge here, and takes electrons from the valence band or from distant atoms. The H vacancy (3−), the H vacancy (2−), the C vacancy (3−), the O vacancy (4−), the O vacancy (3−), the C₈H₄O₄ vacancy (2−), the C₈H₄O₄ vacancy (−), the H₂O vacancy (2−), the C₂O₄ vacancy (2−), interstitial H (3−), interstitial H (2−), interstitial C (4−), interstitial C (3−), interstitial O (4−), interstitial O (3−), Lu on O (3−), Lu on O (2−), H on Lu (4−), H on Lu (3−), H on O (3−), H on O (2−), C on Lu (5−), C on Lu (4−), C on H (3−), C on H (2−), C on O (4−), C on O (3−), O on Lu (5−), O on Lu (4−), O on H (3−), O on H (2−) and O on C (2−) are left out, since each doesn't hold that charge here, and gives electrons to the conduction band or to distant atoms. Lu on O (5+) is left out, since it gave no energy, so a limit may in truth lie deeper in the gap. Whether a defect holds a charge was tested only in PBEsol or r²SCAN, so a state that is left out might be held with the Fermi level between r²SCAN's band edge and HSE06's. The n-type limit lies beyond r²SCAN's own band edge, so such a state could pin the Fermi level sooner. One of the runs for each of the H vacancy (3+), the C₈H₄O₄ vacancy (4+), Lu on C (5+), Lu on C (7+), H on C (+), H on C (3+, spin 1), H on C (5+), O on Lu (+) and O on C (2+) gave no usable energy, so a cheaper form may have been missed. A hole or an electron in a wide orbital that is made of a band's own states is taken to move with that band's edge from r²SCAN to HSE06. The formation energies above include that change, which is 1.32 eV for interstitial C (4+), 0.66 eV for C on Lu (2+, spin 1/2), 0.38 eV for the C vacancy (4−, spin 1), 0.76 eV for the O vacancy (2−), 0.38 eV for the H₂O vacancy (−, spin 1/2), 0.76 eV for Lu on H (2−), 0.38 eV for Lu on H (4−, spin 1), 0.38 eV for Lu on H (−, spin 1/2), 0.38 eV for Lu on H (3−, spin 3/2), 0.76 eV for Lu on C (3−), 0.38 eV for Lu on C (2−, spin 1/2), 0.76 eV for Lu on O (−), 0.76 eV for C on Lu (3−) and 0.38 eV for C on Lu (2−, spin 1/2).", "A self-trapped electron in the perfect crystal, which isn't counted here, costs nothing with the Fermi level perhaps 0.57 eV below the conduction-band bottom, so by this method it pins the Fermi level there first."]}, "run_times": {"this_property": ["Our DFT code, r²SCAN single point, 2 runs (46 atoms): 8 s (24 k-points) and 24 s (100 k-points) on 16 vCPUs (AMD EPYC).", "Our DFT code, r²SCAN single point with band energies, 3 runs (46 atoms, 24 k-points): from 16 s (bands at 15 k-points) to 28 s (bands at 108 k-points) on 16 vCPUs, summing to 61 s.", "Our DFT code, HSE06 single point with band energies (46 atoms, 12 k-points, bands at 3 k-points): 2.6 min on 16 vCPUs (AMD EPYC).", "Our DFT code, r²SCAN single point with band energies (46 atoms, 48 k-points, bands at 4 k-points): 8 s on 16 vCPUs (AMD EPYC).", "Our DFT code, r²SCAN DFPT Γ-point phonons, permittivity and Born charges with their ground state (46 atoms, 24 k-points, further k-points of its own for the field's response): 4.3 min on 16 vCPUs (Intel Xeon).", "pydefect, finite-size charge corrections, 481 runs: 1 to 4 s each on 4 vCPUs, summing to 18 min.", "Our DFT code, r²SCAN DFPT permittivity and Born charges with their ground state (46 atoms, 24 k-points, further k-points of its own for the field's response): 66 s on 16 vCPUs (Intel Xeon).", "Our DFT code, RPA@r²SCAN dielectric matrix at one q-point with its ground state (46 atoms, 2 k-points, 1,988 empty bands, 150 eV screening cutoff): 2.2 min on 16 vCPUs (Intel Xeon).", "Our DFT code, DD-RSH-CAM single point (46 atoms, 12 k-points): 5.5 min on 16 vCPUs (Intel Xeon).", "Our DFT code, DD-RSH-CAM's screened stand-in single point with band energies (46 atoms, 12 k-points, bands at 3 k-points): 5.7 min on 16 vCPUs (Intel Xeon).", "Its runs, timed or not, include those on the perfect crystal, and any on an element, but not those behind its hull of competing phases."]}}